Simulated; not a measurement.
{"formula": "CaAgF3", "space_group": "Pnma", "property": "surface energy and band edges", "of": {"face": "(0 0 1)", "termination": "2 F, with F at 0.40 Å beneath it as cut"}, "method": {"name": "r²SCAN on a slab, with HSE06 for the band edges that are marked so", "program": "dft", "known_error": "In our tests on ten faces, ionisation energies were on average 0.4 eV off in HSE06 and 0.8 in r²SCAN, and up to 1.1 and 1.7 too low (MgO), and seven faces' affinities 0.3 and 0.4 eV off on average, and up to 0.9 and 1.2; the surface energy is untested."}, "notes": ["The band edges are the crystal's own, and leave out the face's states in the gap.", "The cut breaks 11.7 Ag–F (2.44 to 2.74 Å) and 7.8 Ca–F (2.24 Å) bonds per nm², for the two new faces together.", "The slab is bare and stoichiometric. A learned potential (PET-OMat) chose its cut and starting positions, from which r²SCAN relaxed it, with its middle held. A reconstruction may have been missed.", "The remaining notes are on the crystal's structure and ground state.", "r²SCAN puts Cu's and Ag's filled d levels too high, so such a compound's gap is typically 1 to 2 eV too narrow, and can close."], "caution": "The crystal's structure or ground state is in some doubt; see the notes after the results.", "values": {"surface_energy_J_per_m2": 0.56, "ionisation_energy_eV": 6.22, "electron_affinity_eV": 3.5, "ionisation_energy_hse06_eV": 7.25, "electron_affinity_hse06_eV": 3.03, "gap_at_face_eV": 2.59, "filled_surface_states_above_valence_top_eV": 0.14, "tensile_surface_stress_averaged_over_directions_N_per_m": 1.1, "outer_atoms_move_out_from_slab_middle_A": {"F": -0.4}}, "structure": {"cell": {"a": 6.073, "b": 8.446, "c": 5.868}, "sites": [["Ag", "4c", 0.0586, 0.25, 0.4802], ["Ca", "4a", 0, 0, 0], ["F", "4c", 0.437, 0.25, 0.6233], ["F", "8d", 0.1949, 0.5675, 0.6907]], "relaxed_in": "r²SCAN", "starting_structure": "a calculated one from the Alexandria database", "slab": {"atoms": 60, "thickness_A": 17.6, "surface_cell": {"a": 6.07, "b": 8.45, "gamma": 90.0}}}, "ground_state": {"method": "r²SCAN", "program": "dft", "energy_above_hull_meV_per_atom": 69, "magnetic_order": "none"}, "notes_on_the_results": {"notes": ["The remaining notes are on the crystal's structure and ground state.", "Only estimates put some other structures of this formula higher, so one may still be lower. They rest partly on a stored DFT result in the DFT code's r²SCAN+rVV10, shifted by a fit to the scale of the DFT code's r²SCAN, and partly on a structure that a learned potential relaxed, and DFT didn't."]}, "run_times": {"this_property": ["The learned potential PET-OMat, first guess at the structure, which DFT may not use (20 atoms): 42 s on 4 vCPUs (AMD EPYC).", "The learned potential PET-OMat, screening and relaxations of candidate slabs, 3 runs (at most 128 atoms): from 72 s (1 face) to 8.7 min (14 faces) on 16 vCPUs (Intel Xeon), summing to 11 min.", "r²SCAN single point, 7 runs (cell with vacuum): from 22 s (40 atoms, 16 k-points) to 43 s (60 atoms, 12 k-points) on 16 vCPUs, summing to 3.6 min.", "r²SCAN single point, 9 runs: from 16 s (20 atoms, 48 k-points) to 81 s (40 atoms, 12 k-points, cell with vacuum) on 4 vCPUs (Intel Xeon), summing to 6.6 min.", "r²SCAN relaxation in a fixed cell, 8 runs (cell with vacuum): from 19 s (40 atoms, 6 k-points, 6 steps) to 69 s (60 atoms, 9 k-points, 5 steps) on 16 vCPUs, summing to 4.5 min.", "r²SCAN single point with band energies, 4 runs (60 atoms, cell with vacuum): from 51 s (12 k-points, bands at 22 k-points) to 95 s (12 k-points, bands at 16 k-points) on 16 vCPUs, summing to 4.6 min.", "r²SCAN single point with band energies, 2 runs (20 atoms, bands at 1 k-point): 13 s (24 k-points) and 14 s (32 k-points) on 4 vCPUs (Intel Xeon).", "HSE06 single point with band energies (20 atoms, 32 k-points, bands at 1 k-point): 34 s on 16 vCPUs (AMD EPYC).", "HSE06 single point, 4 runs (40 atoms, cell with vacuum): from 42 s (6 k-points) to 2.2 min (4 k-points) on 16 vCPUs, summing to 4.8 min.", "Together these used 8.3 vCPU-hours.", "These runs were for 4 cuts of its faces together."]}}